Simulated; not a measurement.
{"formula": "LaIrSiN", "space_group": "P4/nmm", "property": "relaxed structure and formation energy", "method": {"name": "r²SCAN", "program": "dft", "known_error": "On compounds other than oxides and halides in our tests, it missed measured formation enthalpies by 0.06 eV per atom and volumes by 1.6% on average. Its competing phases and elements may have used any of our builds. Put on one zero, their energies agreed within 0.13 meV per atom in nine of ten, but about one magnetic run in fifty ended in another state."}, "notes": ["A learned potential took the relaxation's first steps, and DFT finished it. No distortion of lower symmetry was looked for, except any that an order of spins or orbitals brings, so the crystal may be unstable against one.", "The values with spin–orbit coupling rest on a further run, with no atom moved. All the others leave it out.", "The hull is built from a list of measured and predicted phases of these elements, in the same method. Most of those were relaxed by a learned potential and then loosely by DFT, which in a few left the potential's cell as it was.", "In our tests the cohesive energies of 22 transition metals missed by 0.4 eV per atom on average, and a compound carries its elements' errors in proportion.", "The states at the Fermi level are averaged over about 0.1 eV.", "The formation energy is relative to double hcp La, fcc Ir, diamond Si and N₂ molecules.", "Our list of phases has no other structure of this formula, so none was compared."], "values": {"formation_energy_eV_per_atom": -1.412, "energy_above_hull_meV_per_atom": 0, "cohesive_energy_eV_per_atom": 6.54, "band_gap_eV": 0.0, "states_at_fermi_level_per_eV_per_atom": 0.26, "unenhanced_sommerfeld_coefficient_mJ_per_K2_per_mol_of_atoms": 0.62, "density_g_per_cm3": 9.35, "volume_Å3_per_atom": 16.58, "magnetic_order": "none", "formation_energy_with_spin_orbit_eV_per_atom": -1.403, "band_gap_with_spin_orbit_eV": 0.0, "states_at_fermi_level_with_spin_orbit_per_eV_per_atom": 0.27, "dimensions_of_bonding": 3, "is_polar": false, "nearest_neighbours_Å": {"Si–N": 1.75, "Ir–Si": 2.37, "La–N": 2.43}, "neighbours": {"La": "5 N (1 at 2.43 and 4 at 2.85 Å), 4 Si at 3.22 Å, 4 Ir at 3.43 Å and 8 La (4 at 3.89 and 4 at 4.02 Å)", "Ir": "4 Si at 2.37 Å, 4 Ir at 2.84 Å and 4 La at 3.43 Å", "Si": "1 N at 1.75 Å, 4 Ir at 2.37 Å and 4 La at 3.22 Å", "N": "1 Si at 1.75 Å and 5 La (1 at 2.43 and 4 at 2.85 Å) [NSiLa₅ octahedron, uneven bonds, angles 85 to 95°]"}, "shortest_distances_of_other_pairs_Å": {"Si–Si": 3.79}, "lowest_mixture_of_other_formulas": [{"formula": "LaIr2Si2N", "space_group": "I4/mmm", "share_of_atoms": 0.75, "formation_energy_eV_per_atom": -1.257, "structure_is_from": "our own calculations"}, {"formula": "LaN", "space_group": "I4mm", "share_of_atoms": 0.25, "formation_energy_eV_per_atom": -1.531, "structure_is_from": "our own calculations"}], "energy_above_that_mixture_meV_per_atom": -86}, "structure": {"origin_choice": 2, "cell": {"a": 4.019, "c": 8.21}, "sites": [["La", "2c", 0.25, 0.25, 0.3385], ["Ir", "2a", 0.75, 0.25, 0], ["Si", "2c", 0.25, 0.25, 0.8469], ["N", "2c", 0.25, 0.25, 0.634]], "relaxed_in": "r²SCAN", "before_relaxation": {"source": "a calculated one from the Alexandria database", "space_group": "P4/nmm", "origin_choice": 2, "cell": {"a": 4.041, "c": 8.226}, "sites": [["La", "2c", 0.25, 0.25, 0.3388], ["Ir", "2a", 0.75, 0.25, 0], ["Si", "2c", 0.25, 0.25, 0.8453], ["N", "2c", 0.25, 0.25, 0.632]]}}, "notes_on_the_results": {"notes": ["Through its 5 N, La shares edges with 8 La, and corners with 4 La (La–N–La 171°). That count leaves out Ir and Si.", "The LaN in the mixture lies 12 meV per atom below a measured form, which is in space group Fm-3m (COD 1537959).", "The relaxed crystal is itself among the listed phases, one from Alexandria.", "No lower state came from starting with parallel or opposed spins. The first, coarse run had moments, which died in the relaxation."]}, "run_times": {"relaxation_and_ground_state": ["The learned potential PET-MAD, first guess at the structure, which DFT may not use (8 atoms): 20 s on 4 vCPUs (Intel Xeon).", "r²SCAN single point (8 atoms, 64 k-points, spin-polarised): 12 s on 4 vCPUs (AMD EPYC).", "r²SCAN relaxation (8 atoms, 294 k-points, spin-polarised, 5 steps): 11 s on 16 vCPUs (AMD EPYC).", "r²SCAN single point, 9 runs: from 7 s (8 atoms, 216 k-points, light settings) to 18 s (16 atoms, 144 k-points, spin-polarised, light settings) on 4 vCPUs (AMD EPYC), summing to 1.8 min.", "r²SCAN single point, 2 runs (16 atoms, spin-polarised, light settings): 7 s (147 k-points) and 7 s (108 k-points) on 16 vCPUs.", "r²SCAN single point with band energies (8 atoms, 384 k-points, bands at 160 k-points): 19 s on 4 vCPUs (AMD EPYC).", "r²SCAN single point with density of states (8 atoms, 128 k-points, 1,024-point k-mesh for the density of states): 17 s on 4 vCPUs (AMD EPYC).", "r²SCAN+SOC single point with density of states (8 atoms, 128 k-points, 1,024-point k-mesh for the density of states): 16 s on 16 vCPUs (AMD EPYC).", "Together these used 23 vCPU-minutes."]}}